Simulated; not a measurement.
{"formula": "Na2CdGe2S6", "space_group": "Cc", "property": "relaxed structure and ground state", "method": {"name": "r²SCAN", "program": "ABINIT 10.8.3", "in_general": "The crystal is relaxed with density functional theory in ABINIT, a plane-wave PAW code, using r²SCAN, a meta-GGA functional, with spin. DFT starts from a learned potential's guess (PET-MAD or PET-OMat) where that lies near the starting structure, and from the starting structure too where the guess goes far. A few collinear magnetic orders are tried wherever a moment survives, and the relaxation keeps the starting symmetry unless such an order lowers it. All this is at 0 K, for perfectly ordered crystals, without zero-point energy, spin–orbit coupling, a Hubbard U or long-range dispersion forces. ABINIT's PAW files are the JTH set, which was made with PBE."}, "structure": {"cell": {"a": 7.348, "b": 12.71, "c": 11.671, "beta": 98.78}, "sites": [["Na", "4a", 0, 0.009, 0], ["Na", "4a", 0.109, 0.3002, 0.6363], ["Cd", "4a", 0.1698, 0.2503, 0.2896], ["Ge", "4a", 0.0425, 0.6387, 0.5121], ["Ge", "4a", 0.3571, 0.0236, 0.7639], ["S", "4a", 0.0969, 0.0555, 0.2749], ["S", "4a", 0.1134, 0.4327, 0.847], ["S", "4a", 0.3045, 0.3419, 0.1272], ["S", "4a", 0.3504, 0.1866, 0.816], ["S", "4a", 0.3713, 0.2805, 0.485], ["S", "4a", 0.3909, -0.0011, 0.5751]], "relaxed_in": "r²SCAN", "starting_structure": "a measured one from the Crystallography Open Database", "before_relaxation": {"space_group": "Cc", "cell": {"a": 7.312, "b": 12.672, "c": 11.528, "beta": 98.87}, "sites": [["Na", "4a", 0, 0.0115, 0], ["Na", "4a", 0.1003, 0.3, 0.6318], ["Cd", "4a", 0.1667, 0.2487, 0.2923], ["Ge", "4a", 0.0409, 0.6372, 0.5148], ["Ge", "4a", 0.3569, 0.0246, 0.7662], ["S", "4a", 0.0958, 0.0547, 0.2756], ["S", "4a", 0.1126, 0.4341, 0.8487], ["S", "4a", 0.3017, 0.3436, 0.1314], ["S", "4a", 0.3496, 0.1869, 0.8219], ["S", "4a", 0.3713, 0.2794, 0.4874], ["S", "4a", 0.3872, 0.0006, 0.5772]]}}, "values": {"volume_Å3_per_atom": 24.48, "density_g_per_cm3": 3.06, "formation_energy_eV_per_atom": -0.813, "band_gap_eV": 2.74, "least_direct_gap_eV": 2.74, "magnetic_order": "none"}, "measured": ["Measured at an unlisted temperature: a = 7.312 Å, b = 12.672 Å, c = 11.528 Å and β = 98.87° (Li et al., Dalton Transactions, 2017; COD 7041835). The relaxed volume is 2.1% larger. In the measured cell, the relaxed fractional coordinates put every atom within 0.09 Å of its measured place."], "notes_on_the_results": {"notes": ["Relaxed Na₂CdGe₂S₆: space group Cc, 22 atoms in the primitive cell, 24.48 Å³ per atom, 3.06 g/cm³", "Neighbours: Na1 has 6 S at 2.83 to 3.26 Å. Na2 has 5 S at 2.82 to 3.02 Å. Cd has 4 S (1 at 2.53, 1 at 2.54 and 2 at 2.55 Å) [CdS₄ tetrahedron, angles 97 to 120°]. Ge1 and Ge2 have 4 S at 2.16 to 2.29 Å [GeS₄ tetrahedron, angles 98 to 115°]. S1 and S3 have 1 Ge at 2.18 to 2.19 Å, 1 Cd at 2.53 to 2.55 Å (Ge–S–Cd 96 to 106°) and 2 Na at 2.86 to 3.23 Å. S2 and S6 have 2 Ge at 2.26 to 2.29 Å (106 to 110° apart) and 2 Na at 2.87 to 3.26 Å. S4 has 1 Ge at 2.16 Å, 1 Cd at 2.54 Å (Ge–S–Cd 102°) and 1 Na at 2.91 Å. S5 has 1 Ge at 2.19 Å, 1 Cd at 2.55 Å and 2 Na at 2.82 and 2.83 Å. The shortest Cd–Ge distance is 3.53 Å, Ge–Ge 3.65 Å, Na–Ge 3.75 Å and Na–Cd 3.97 Å.", "Formation energy: −0.813 eV per atom, from bcc Na (space group Im-3m), hcp Cd (space group P6_3/mmc), Ge (space group Fd-3m) and orthorhombic S₈ (space group Fddd).", "Magnetism: no moments survive from a start with parallel spins.", "Band gap (r²SCAN): 2.74 eV, direct, at Γ."]}, "run_times": {"this_calculation": ["The learned potential PET-MAD, first guess at the structure, which DFT may not use (22 atoms): 12 s on 4 vCPUs (AMD EPYC).", "ABINIT, r²SCAN single point, 2 runs (22 atoms): 9.0 min (12 k-points, spin-polarised, light settings) and 9.8 min (45 k-points) on 16 vCPUs (AMD EPYC).", "The learned potential PET-OMat, finite-difference Hessian to precondition DFT's relaxation (22 atoms): 19 s on 4 vCPUs (AMD EPYC).", "ABINIT, r²SCAN relaxation (22 atoms, 12 k-points, 3 steps): 22 min on 16 vCPUs (AMD EPYC).", "ABINIT, r²SCAN single point with band energies (22 atoms, 18 k-points, bands at 58 k-points): 36 min on 16 vCPUs (AMD EPYC).", "Together these used 20 vCPU-hours."]}}